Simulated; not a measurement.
{"formula": "CaSnSiO5", "space_group": "C2/c", "property": "relaxed structure and ground state", "method": {"name": "RPBE", "program": "dft", "in_general": "The crystal is relaxed with density functional theory in a plane-wave PAW code, using RPBE, a GGA functional, with spin. DFT starts from a learned potential's guess (PET-MAD or PET-OMat) where that lies near the starting structure, and from the starting structure too where the guess goes far. A few collinear magnetic orders are tried wherever a moment survives, and the relaxation keeps the starting symmetry unless such an order lowers it. All this is at 0 K, for perfectly ordered crystals, without zero-point energy, spin–orbit coupling, a Hubbard U or long-range dispersion forces."}, "values": {"volume_Å3_per_atom": 13.11, "density_g_per_cm3": 4.23, "formation_energy_eV_per_atom": -2.312, "band_gap_eV": 3.11, "least_direct_gap_eV": 3.15, "magnetic_order": "none"}, "structure": {"cell": {"a": 6.907, "b": 9.039, "c": 7.35, "beta": 113.95}, "sites": [["Ca", "4e", 0, 0.3358, 0.25], ["Sn", "4a", 0, 0, 0], ["Si", "4e", 0, 0.6799, 0.25], ["O", "4e", 0, 0.0871, 0.25], ["O", "8f", 0.1046, 0.2153, 0.6262], ["O", "8f", 0.1756, 0.436, 0.9069]], "relaxed_in": "RPBE", "starting_structure": "a measured one from the Crystallography Open Database", "before_relaxation": {"space_group": "C2/c", "cell": {"a": 6.668, "b": 8.89, "c": 7.152, "beta": 113.36}, "sites": [["Ca", "4e", 0, 0.3372, 0.25], ["Sn", "4a", 0, 0, 0], ["Si", "4e", 0, 0.6815, 0.25], ["O", "4e", 0, 0.087, 0.25], ["O", "8f", 0.112, 0.2116, 0.63], ["O", "8f", 0.176, 0.4321, 0.9147]]}}, "measured": ["Measured at an unlisted temperature: a = 6.668 Å, b = 8.890 Å, c = 7.152 Å and β = 113.36° (Rath et al., American Mineralogist 88, 293, 2003; COD 9002892). The relaxed volume is 7.8% larger. In the measured cell, the relaxed fractional coordinates put every atom within 0.07 Å of its measured place."], "notes_on_the_results": {"notes": ["Relaxed CaSnSiO₅: space group C2/c, 16 atoms in the primitive cell, 13.11 Å³ per atom, 4.23 g/cm³", "Neighbours: Ca has 7 O at 2.25 to 2.78 Å [2 more O at 3.34 Å]. Sn has 6 O (2 at 2.00, 2 at 2.14 and 2 at 2.15 Å) [SnO₆ octahedron, angles 85 to 95°]. Si has 4 O (2 at 1.66 and 2 at 1.67 Å) [SiO₄ tetrahedron, angles 102 to 112°]. O1 has 2 Sn at 2.00 Å (134° apart) and 1 Ca at 2.25 Å. O2 has 1 Si at 1.67 Å, 1 Sn at 2.15 Å (Si–O–Sn 127°) and 2 Ca at 2.55 and 2.78 Å. O3 has 1 Si at 1.66 Å, 1 Sn at 2.14 Å (Si–O–Sn 140°) and 1 Ca at 2.43 Å. The shortest Ca–Si distance is 3.11 Å, Sn–Si 3.43 Å, Ca–Sn 3.51 Å and Sn–Sn 3.68 Å.", "Formation energy: −2.312 eV per atom, from fcc Ca (space group Fm-3m), grey Sn (space group Fd-3m), Si (space group Fd-3m) and O₂ molecules.", "Magnetism: no moments survive from a start with parallel spins.", "Band gap (RPBE): 3.11 eV, indirect, from the zone-boundary point k = (0.5, 0.5, 0) to Γ. The least direct gap is 3.15 eV, at Γ. Here k is in the reciprocal axes of the conventional cell."]}, "run_times": {"this_calculation": ["RPBE single point, 2 runs (16 atoms): 8 s (48 k-points, spin-polarised) and 9 s (192 k-points) on 4 vCPUs (AMD EPYC).", "RPBE relaxation (16 atoms, 48 k-points, 7 steps): 10 s on 4 vCPUs (AMD EPYC).", "RPBE single point with band energies (16 atoms, 45 k-points, bands at 117 k-points): 5 s on 16 vCPUs (AMD EPYC).", "RPBE single point with band energies (16 atoms, 45 k-points, bands at 27 k-points): 6 s on 4 vCPUs (AMD EPYC).", "Together these used 3.5 vCPU-minutes."]}}